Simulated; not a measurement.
{"formula": "V6Cr5Si", "space_group": "Immm", "property": "orbital make-up of the electronic states", "method": {"name": "r²SCAN, with Löwdin's projections of the states", "program": "our DFT code", "known_error": "In our tests on 61 crystals, our DFT code and VASP agreed within 0.05 eV on a centre and 1 point on a share nine times in ten, but another choice of orbitals often changes a share by 10 to 60% of itself, and typically moves a centre by 0.1 eV, or by 0.3 for an early metal's d and 0.7 for a metal's p."}, "notes": ["Our DFT code projects the states on free atoms' orbitals, made orthogonal by Löwdin's method, and our own script averages over energy, so counts and shares are approximate.", "A shell's centre is the mean energy of the middle 80% of its filled states, over all its element's atoms, and its marks are the means around their 10% and 90% points. Its count includes its share of the bonds, so a formally empty shell has one too.", "Energies are from the Fermi level, and states are counted down to −17 eV. A shell may have gaps between its marks, so its centre is a mean and needn't be a level. Weight in a distant band can pull a mark far out, and the centre too.", "Densities of states are of both spins, and are converged to about 5%, except beside narrow peaks and in dips. Those at the Fermi level are averaged over about 0.1 eV, so beside a steep edge they take in its tail.", "The rest of the states lies in shells that aren't named, such as most elements' outer s, or in no orbital, as between the atoms. Most metals' empty p shells aren't projected on, so their neighbours' counts and shares take in part of that weight.", "The remaining notes are on the crystal's structure and ground state.", "r²SCAN puts the magnetic metals Cr, Fe and Co too low in energy beside many of their compounds, so one that has been made can seem unstable, most of all where that element is among its competing phases.", "r²SCAN can give a metal moments that are too large, or that the real one lacks, and can choose the wrong order."], "values": {"filled_shells": {"V 3d": {"electrons_per_atom": 3.9, "centre_eV": -1.69, "lower_mark_eV": -3.5, "upper_mark_eV": -0.4}, "Cr 3d": {"electrons_per_atom": 5.2, "centre_eV": -1.66, "lower_mark_eV": -3.3, "upper_mark_eV": -0.5}, "Si 3p": {"electrons_per_atom": 3.2, "centre_eV": -3.79, "lower_mark_eV": -5.5, "upper_mark_eV": -1.2}}, "states_at_the_fermi_level_per_eV_per_atom": 0.73, "mean_states_per_eV_per_atom_in_ranges_from_the_fermi_level": {"−1.5 to 0 eV": 1.48, "−0.3 to 0 eV": 0.99, "0 to 0.3 eV": 0.53, "0 to 1.5 eV": 0.55}, "shares_at_the_fermi_level_percent": {"V 3d": 51, "Cr 3d": 28, "Si 3p": 3, "the rest": 18}, "states_at_the_fermi_level_per_eV_per_atom_of_its_element": {"V 3d": 0.75, "Cr 3d": 0.49, "Si 3p": 0.25}}, "structure": {"cell": {"a": 4.128, "b": 5.88, "c": 12.443}, "sites": [["V", "4g", 0, 0.24, 0], ["V", "8l", 0, 0.2534, 0.3314], ["Cr", "2b", 0, 0.5, 0.5], ["Cr", "4i", 0, 0, 0.1688], ["Cr", "4j", 0.5, 0, 0.3407], ["Si", "2c", 0.5, 0.5, 0]], "relaxed_in": "r²SCAN", "starting_structure": "a calculated one from the Alexandria database"}, "ground_state": {"method": "r²SCAN", "program": "our DFT code", "energy_above_hull_meV_per_atom": 71, "magnetic_order": "ferrimagnetic"}, "notes_on_the_results": {"notes": ["Within 1.5 eV of the Fermi level the density of states, per eV and atom and averaged over about 0.1 eV, is highest (1.84) at −0.90 eV. It stays above half of that from −2.28 to −0.12 eV, which reaches beyond those 1.5 eV. Within 1.5 eV of the Fermi level it is lowest (0.39) at +0.30 eV."]}, "run_times": {"this_property": ["Our DFT code, r²SCAN single point with density of states (12 atoms, 9×9×9 k-mesh, 17×17×17 k-mesh for the density of states, spin-polarised): 2.5 min on 16 vCPUs (AMD EPYC)."]}}